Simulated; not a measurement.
{"formula": "CaY2S4", "space_group": "Pnma", "property": "point defect", "of": {"defect": "Y on Ca's site"}, "method": {"name": "r²SCAN supercell at one k-point, searched from several starting structures in PBEsol, corrected for its size, and set against HSE06's band edges", "program": "VASP 6.6.1, with our DFT code for the band edges and the permittivity, and pydefect 0.10.1 for the correction"}, "notes": ["Charges from +1 to −1 were calculated, in a supercell of 84 atoms whose images lie 11.7 Å apart. There, at one mean-value k-point, away from Γ, VASP relaxed ten defect structures with PBEsol, and then, with r²SCAN, the best at each charge that the defect held. A relaxation stops, often at its first step in the second functional, once it is predicted to gain under 4 meV more in the first or 8 meV in the second, and that gain is counted. One that runs out of steps may have up to 50 meV left. The size correction (after Kumagai and Oba) uses a static permittivity of 14.3 to 15.5 by axis.", "The remaining notes are on the crystal's structure and ground state.", "The gap in r²SCAN is typically 20 to 30% too narrow, by our tests."], "caution": "Some of these results are doubtful; see the notes after them.", "structure": {"cell": {"a": 12.997, "b": 3.898, "c": 13.133}, "sites": [["Ca", "4c", 0.1298, 0.25, 0.0819], ["Y", "4c", 0.3541, 0.25, 0.2967], ["Y", "4c", 0.3917, 0.25, 0.9168], ["S", "4c", 0.0288, 0.25, 0.8824], ["S", "4c", 0.2442, 0.25, 0.4744], ["S", "4c", 0.2821, 0.25, 0.737], ["S", "4c", 0.4672, 0.25, 0.1173]], "relaxed_in": "r²SCAN", "starting_structure": "a calculated one from the Materials Project"}, "values": {"host_band_gap_eV": 2.47, "stable_charges": [1, 0], "further_charges_may_be_stable": true, "transition_levels": [{"charges": "+1/0", "above_valence_band_eV": 2.43, "below_conduction_band_eV": 0.03, "kind": "shallow donor"}], "formation_energy_with_fermi_level_at_valence_band_top_eV": {"+1": -2.46, "0": -0.02}, "formation_energy_with_fermi_level_in_mid_gap_eV": -1.23, "growth_for_these_energies": {"favours_the_defect": "most", "chemical_potentials_from_elements_at_0_K_eV": {"Y": -1.96, "Ca": -2.21}, "in_equilibrium_with": ["solid Y₃S₄ (structure by analogy)"]}, "opposite_growth": {"chemical_potentials_from_elements_at_0_K_eV": {"Y": -6.02, "Ca": -4.92}, "in_equilibrium_with": ["elemental S", "solid CaS from the Materials Project"], "adds_to_formation_energy_eV": 1.36}}, "ground_state": {"method": "r²SCAN", "program": "our DFT code", "energy_above_hull_meV_per_atom": 0, "magnetic_order": "none"}, "notes_on_the_results": {"notes": ["Aligned by the mean electrostatic potential, HSE06's valence-band top lies 0.37 eV below r²SCAN's, and its conduction-band bottom 0.15 eV above r²SCAN's, whose gap is 1.94 eV with the supercell's settings. Unless it is said below, a deep level stays put while those edges move, so its depth changes by that edge's shift.", "The level (+1/0) is shallow: no deeper state of its electron was found by a search that began in PBEsol, and a hydrogen-like model with a calculated band mass of 0.51 free-electron masses binds it by roughly 0.032 eV.", "At a charge of +1, it has 7 S at 2.81 to 2.95 Å, where Ca had 7 S at 2.88 to 3.04 Å.", "At a charge of −1 the extra electrons spread widely from each of the search's usual starting structures that settled in PBEsol, whose conduction band lies too low. So four distorted starting structures were relaxed again at a k-point where that band lies 0.66 eV higher. None gave a settled structure with those electrons localised in the gap. A DX centre isn't ruled out.", "With the Fermi level less than 2.46 eV above the valence-band top its energy is below zero, so it would form until it had pushed the Fermi level back. When neutral it costs about nothing, so it mixes freely with the host.", "Only the nearest neighbours are listed, so longer bonds may be left out. HSE06 often makes so wide a gap too narrow, by a few tenths of an eV or, in the widest, by over 2 eV, so levels may lie further from one edge or both than is given, and one just inside the true gap may be missed. The edges' error also passes into the formation energies of charged states, and of those with a shallow or localised carrier.", "The remaining notes are on the crystal's structure and ground state.", "Learned potentials relaxed some other structures of this formula and put them higher, and DFT didn't calculate them, so one may still be lower."], "on_the_method": {"known_error": "This sort of defect wasn't checked systematically, but donors' levels deeper than 0.1 eV were 0.4 eV from measured ones on average, and anion vacancies' 0.6 eV; formation energies were 0.5 eV off for Schottky and Frenkel pairs, nearly all in halides, and a like calculation of neutral oxygen vacancies was 0.8 eV off."}}, "run_times": {"this_property": ["Our DFT code, r²SCAN single point (28 atoms, 20 k-points): 20 s on 4 vCPUs (AMD EPYC).", "Our DFT code, HSE06 single point (28 atoms, 24 k-points): 3.9 min on 32 vCPUs (AMD EPYC).", "Our DFT code, r²SCAN single point with band energies (28 atoms, 32 k-points, bands at 4 k-points): 10 s on 16 vCPUs (AMD EPYC).", "Our DFT code, r²SCAN DFPT Γ-point phonons, permittivity and Born charges with their ground state (28 atoms, 24 k-points, further k-points of its own for the field's response): 3.6 min on 16 vCPUs (AMD EPYC).", "pydefect, finite-size charge corrections, 9 runs: 2 s each on 4 vCPUs, summing to 18 s.", "Its runs, timed or not, include those on the perfect crystal, and any on an element, but not those behind its hull of competing phases."]}}